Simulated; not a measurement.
{"formula": "C16H16N4O6S2", "space_group": "P-1", "property": "Bader charges", "method": {"name": "r²SCAN+rVV10, with Bader's analysis of the density", "program": "our DFT code", "known_error": "In our tests on over 100 crystals, our DFT code's and VASP's mean charges of an element differed by 0.01 e in the median, and by about 0.3 e at most, in perchlorates, where our DFT code's match a calculation with all the electrons."}, "notes": ["Sites are numbered by element in the order of the structure's list, and are given only where an element's atoms differ by 0.05 e or more.", "A Bader charge is not an oxidation state: in a salt it's usually smaller, and in an alloy it also counts how the atoms share the space.", "Our own script averages the atoms' charges, and gives any maximum of the density on a bond between two like atoms of a non-metal or metalloid to those atoms.", "The remaining notes are on the crystal's structure and ground state.", "In a crystal of molecules, the gap in r²SCAN+rVV10 was typically 35 to 45% narrower than by G₀W₀ in our tests."], "values": {"mean_charges_e": {"C": 0.2, "H": 0.24, "O": -1.41, "N": -1.36, "S": 3.39}, "charges_of_unlike_sites_e": {"C1": -0.21, "C2": -0.02, "C3": -0.01, "C4": -0.04, "C5": -0.01, "C6": 0.4, "C7": 0.42, "C8": 1.09, "H1": 0.56, "H2": 0.09, "H3": 0.56, "H4": 0.08, "H5": 0.14, "H6": 0.18, "H7": 0.1, "H8": 0.23}, "mean_basin_volumes_Å3": {"C": 10.5, "H": 4.8, "O": 17.5, "N": 13.7, "S": 5.1}}, "structure": {"cell": {"a": 6.59, "b": 6.541, "c": 10.116, "alpha": 96.3, "beta": 102.64, "gamma": 95.17}, "sites": [["C", "2i", 0.0224, 0.2998, 0.1198], ["C", "2i", 0.0529, 0.5344, 0.9501], ["C", "2i", 0.1895, 0.2063, 0.0916], ["C", "2i", 0.2258, 0.4355, 0.9251], ["C", "2i", 0.2916, 0.2752, 0.9936], ["C", "2i", 0.3964, 0.6976, 0.3109], ["C", "2i", 0.4008, 0.2191, 0.6382], ["C", "2i", 0.4567, 0.7344, 0.5361], ["H", "2i", 0.1647, 0.5959, 0.4159], ["H", "2i", 0.2432, 0.0801, 0.1456], ["H", "2i", 0.2293, 0.1375, 0.428], ["H", "2i", 0.3077, 0.4897, 0.8517], ["H", "2i", 0.3063, 0.6566, 0.2074], ["H", "2i", 0.2792, 0.1713, 0.6881], ["H", "2i", 0.4238, 0.2003, 0.9741], ["H", "2i", 0.4346, 0.7344, 0.6388], ["O", "2i", 0.0208, 0.0484, 0.3022], ["O", "2i", 0.0611, 0.601, 0.6436], ["O", "2i", 0.3142, 0.8485, 0.8093], ["N", "2i", 0.3114, 0.6703, 0.4215], ["N", "2i", 0.3682, 0.1974, 0.4985], ["S", "2i", 0.0935, 0.7822, 0.7489]], "relaxed_in": "r²SCAN+rVV10", "starting_structure": "a measured one from the Crystallography Open Database"}, "ground_state": {"method": "r²SCAN+rVV10", "program": "our DFT code", "energy_above_hull_meV_per_atom": 206, "magnetic_order": "none"}, "notes_on_the_results": {"notes": ["The remaining notes are on the crystal's structure and ground state.", "Its volume ends 6% smaller than in the measured structure from which it began. The calculation leaves out thermal and zero-point expansion."]}, "run_times": {"this_property": ["Our DFT code, r²SCAN+rVV10 single point with Bader charges (44 atoms, 96 k-points): 21 s on 16 vCPUs (Intel Xeon)."]}}